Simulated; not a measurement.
{"step": "Al(N(CH3)2)2(acac)* → Al(N(CH3)2)2* + acac*", "abbreviations": {"acac": "acetylacetonate, C5H7O2"}, "face": "θ-CuAl₂(101)", "about": "Part of a network of reactions for the thermal atomic layer deposition of CuAl2 on itself. The slab was cut from the crystal at rev-vdW-DF2's lattice (a = 6.044, c = 4.870 Å), and is 6.3 Å thick, with its lowest 42% of atoms held and Al and Cu outermost. In rev-vdW-DF2 its surface energy is 20% above that of the lowest face that was tried, (001), at chemical potentials midway between those of the film's equilibria with its two neighbouring solids. In rev-vdW-DF2's tests of this slab with Cl, CO and an adatom, a finer k-mesh than the energies' moved an energy of adsorption by up to 0.03 eV (2.5%), a wider cell (where the site was the same) by 0.01 eV (1.1%), and more held layers by 0.11 eV (10.4%), where the percentages are of those energies' mean size. By rev-vdW-DF2's static energies this ending would take up more Al even at the film's Al-poor limit, so a lone fragment here binds to a face that would probably be partly covered. The film is taken to be this form of the crystal, though it may grow in another, or be amorphous.", "method": "Plane-wave PAW DFT in our DFT code. rev-vdW-DF2 made the structures and vibrations, from starts that learned potentials proposed, and r²SCAN+rVV10, optB88-vdW and RPBE are single points on those structures. optB88-vdW is close kin to rev-vdW-DF2, so their agreement shows little, and RPBE has no dispersion, so it binds large fragments too weakly. A star marks what is adsorbed. Each fragment is alone in its cell on a clean face, where a film that grows is crowded and rough. Energies are electronic, with no zero-point energy unless they say so. The slab is Al64Cu32, with its lowest 40 atoms held, in a cell of 1.88 nm² by 25 Å, with a dipole correction. Its k-mesh is 2×2 shifted for structures and 2×2 shifted for energies, which are extrapolated from a Gaussian smearing of 0.2 eV. Each energy had a search for lower electronic states. rev-vdW-DF2's also tested for a magnet, and the other methods have spin only where it found one. Wavenumbers are with the slab held still, so by the reduced mass the stretch of a bond to one of its atoms is too low, by up to about half where that atom is much the lighter. Reactants and products are each at their lowest found, and apart, from runs that aren't among those timed here. Free molecules and solids were relaxed in rev-vdW-DF2 too, in cells and meshes of their own, and each method has one cutoff for them and the slab. Atoms count as bonded within 1.22 times the sum of their covalent radii plus 0.1 Å, and hollows of different stacking aren't told apart.", "search": "The learned potential PET-MAD began 32 scans, and refined the lowest, which it also tried at 24 other places. Another learned potential climbed from 32 copies of the lowest tops. DFT tried 3 of the lowest paths, and a lower one may exist. Moves between sites and conformers are taken to be faster than the step. One calculator jumped between all these structures, which is the likely cause of any warning on its trajectory's energy.", "known_errors": ["Against 15 barriers of small molecules on Ru, Rh, Ir and NiAl, derived from measurements (three are those of functionals that match molecular beams, one of them RPBE), the mean absolute error was 0.41 eV (46% of the mean size) in rev-vdW-DF2, 0.50 (55%) in r²SCAN+rVV10, 0.35 (39%) in optB88-vdW and 0.16 (18%) in RPBE. On average rev-vdW-DF2 put the 7 from the gas 0.56 eV (77%) too low, the 5 splittings on the surface 0.29 eV (31%) too low and the 3 recombinations 0.28 eV (22%) too high. In rev-vdW-DF2, 29 differences between them of over 0.2 eV (0.87 on average) were 58% off, and 86% had the right sign. So rev-vdW-DF2 missed our pass mark (0.2 eV and 25%, with differences under 50% off and 85% right in sign). RPBE met it. Trends between faces are barely tested. No measured case had a halogen, a precursor or a large ligand, or was on Mo or a silicide.", "In all 26 whole reactions that were checked against tabulated enthalpies (of metal halides, carbonyls and RuO₄), all four methods put the way from the gaseous precursor to the film too far uphill, by a mean 1.6 to 1.9 eV a molecule (47% to 57% of the mean size). Their spread doesn't show this error, and how it's shared among the steps is unknown.", "A random 162 steps were searched again on PET-MAD alone, about three times as hard and from another seed. In rev-vdW-DF2 its top was over 0.1 eV lower (about 14% of a typical barrier) in 24, and that much higher in 11. Only 10 of the lower ones were converged saddles that lead to the products, and those were at most 0.5 eV lower.", "As a test of the program alone, VASP made r²SCAN+rVV10 single points on the same structures for 1099 steps of smaller fragments without spin. Its barriers differed from our DFT code's by a mean 0.004 eV (0.6% of their mean size), and by at most 0.03."], "outcome": "The top is a saddle that was converged on DFT's forces, with a negative curvature along its mode. DFT relaxations from its two sides gave the structures before and after it. Those could stop at 0.05 eV/Å, so either may be a shelf and no true minimum.", "top_above_the_reactants_eV": {"rev-vdW-DF2": 0.8, "r²SCAN+rVV10": 0.96, "optB88-vdW": 0.79, "RPBE": 0.81, "range": "0.17 eV, 20% of their mean size (0.17 eV without RPBE)"}, "top_above_the_free_molecule_eV": {"rev-vdW-DF2": -1.35, "r²SCAN+rVV10": -1.61, "optB88-vdW": -1.47, "RPBE": 0.58, "range": "2.19 eV, 175% of their mean size (0.26 eV without RPBE)", "signs": "differ, but only by RPBE's"}, "reaction_energy_eV": {"rev-vdW-DF2": 0.45, "r²SCAN+rVV10": 0.56, "optB88-vdW": 0.55, "RPBE": 0.44, "range": "0.12 eV, 24% of their mean size (0.11 eV without RPBE)", "signs": "agree"}, "rates": {"about": "By transition-state theory, at kT/h over the highest in free energy of the top and the two sides, with no tunnelling, diffusion or count of equivalent paths. Where two fragments meet, a constant is per site, and is to be multiplied by both coverages. The adsorbate's atoms vibrate harmonically on a rigid slab, with imaginary modes and those under 50 cm⁻¹ raised to that, which understates the entropy of what is loosely bound.", "°C": [200, 300, 400], "forward": {"rev-vdW-DF2_zero_point_change_to_the_top_eV": -0.07, "rev-vdW-DF2_prefactor_over_the_top_at_300_°C_per_s": "1.8e+13", "log10_rate_constant_per_s": {"rev-vdW-DF2": [5.4, 6.8, 7.8], "r²SCAN+rVV10": [3.8, 5.5, 6.7], "optB88-vdW": [5.6, 7.0, 7.9], "RPBE": [5.4, 6.8, 7.8], "range": [1.8, 1.5, 1.2], "range_without_RPBE": [1.8, 1.5, 1.2]}}, "backward": {"rev-vdW-DF2_zero_point_change_to_the_top_eV": -0.04, "rev-vdW-DF2_prefactor_over_the_top_at_300_°C_per_s": "9.5e+12", "log10_rate_constant_per_s": {"rev-vdW-DF2": [9.6, 10.2, 10.6], "r²SCAN+rVV10": [9.2, 9.8, 10.3], "optB88-vdW": [10.8, 11.2, 11.5], "RPBE": [9.5, 10.1, 10.6], "range": [1.6, 1.4, 1.2], "range_without_RPBE": [1.6, 1.4, 1.2]}}, "from_the_gas": {"about": "Of an ideal gas that is trapped at every collision, and then either leaves or takes this step, on 15 sites a nm².", "collisions_per_site_and_s_at_10_Pa": [5500.0, 5000.0, 4600.0], "log10_chance_per_collision": {"rev-vdW-DF2": [0.0, 0.0, 0.0], "r²SCAN+rVV10": [0.0, 0.0, 0.0], "optB88-vdW": [0.0, 0.0, 0.0], "RPBE": [-13.4, -12.2, -11.4], "range": [13.4, 12.2, 11.4], "range_without_RPBE": [0.0, 0.0, 0.0]}}}, "in_rev-vdW-DF2": {"apart": {"Al(N(CH3)2)2(acac)*": "Al to 1 Al and 1 Cu; N to 1 Al (×2)", "Al(N(CH3)2)2*": "Al to 4 Al and 1 Cu; N to 1 Al (×2)", "acac*": "O to 1 Al (×2)"}, "along_the_path": {"before": {"eV_against_the_top_on_the_structures_mesh": -0.05, "parting_Al1–O15_Å": 1.98, "bonded": "Al to 2 Al and 1 Cu; O to 1 Al (×2); N to 1 Al"}, "top": {"eV_against_the_top_on_the_structures_mesh": 0.0, "parting_Al1–O15_Å": 2.4, "bonded": "Al to 2 Al and 1 Cu; O to 1 Al (×2); N to 1 Al"}, "after": {"eV_against_the_top_on_the_structures_mesh": -0.2, "parting_Al1–O15_Å": 3.65, "bonded": "Al to 1 Al and 1 Cu; O to 1 Al (×2); N to 1 Al"}}, "at_the_top": {"bonds_to_the_slab_Å": {"Al1–Cu(s)": [2.31], "Al1–Al(s)": [2.89, 3.05], "O7–Al(s)": [1.88], "O15–Al(s)": [1.93], "N20–Al(s)": [2.07]}, "own_bonds_Å": {"C2–C6": 1.49, "C6–O7": 1.32, "C6–C8": 1.4, "C8–C10": 1.39, "C10–C11": 1.49, "Al1–O15": 2.4, "C10–O15": 1.33, "Al1–N20": 1.96, "C16–N20": 1.48, "N20–C21": 1.48, "Al1–N29": 1.8, "C25–N29": 1.45, "N29–C30": 1.45}, "bader_charge_e": -0.76, "bader_charges_e": {"Al1": 2.12, "C2": 0.01, "C6": 0.66, "O7": -1.31, "C8": -0.02, "C10": 0.63, "C11": 0.02, "O15": -1.38, "C16": 0.28, "N20": -1.5, "C21": 0.28, "C25": 0.35, "N29": -1.41, "C30": 0.36}, "work_function_eV": {"clean": 4.58, "with_it": 3.54}, "d_band_centre_of_the_bonded_atoms_when_clean_eV": -3.3, "largest_move_of_a_slab_atom_Å": 0.82, "wavenumbers_cm-1": "113i 35 50 61 67 74 87 94 97 124 140 155 160 168 172 175 187 193 204 209 218 243 253 264 272 274 302 351 376 409 427 433 492 502 536 603 636 653 794 872 910 920 971 988 993 1002 1005 1017 1053 1072 1076 1088 1121 1135 1151 1156 1205 1256 1265 1301 1342 1347 1359 1385 1391 1401 1407 1409 1414 1415 1417 1419 1423 1432 1439 1449 1453 1455 1467 1526 2842 2853 2865 2866 2882 2882 2906 2908 2941 2961 2966 2967 2969 2970 2976 2996 3046 3047 3105", "structure_Å": "Al1 0.00 0.00 1.84; C2 -0.07 -5.17 3.04; H3 -1.14 -5.10 2.82; H4 0.29 -6.08 2.52; H5 0.09 -5.30 4.12; C6 0.65 -3.99 2.51; O7 0.37 -3.66 1.26; C8 1.61 -3.30 3.26; H9 1.86 -3.70 4.25; C10 2.20 -2.11 2.87; C11 3.19 -1.38 3.71; H12 3.37 -1.88 4.67; H13 2.85 -0.35 3.90; H14 4.14 -1.30 3.15; O15 1.87 -1.50 1.74; C16 -0.50 2.66 2.90; H17 -1.54 2.35 2.68; H18 -0.41 3.74 2.69; H19 -0.31 2.48 3.97; N20 0.45 1.89 2.05; C21 1.84 2.26 2.42; H22 2.03 2.06 3.49; H23 2.02 3.33 2.24; H24 2.56 1.69 1.81; C25 -1.81 -1.68 3.29; H26 -1.52 -2.59 3.85; H27 -2.03 -1.99 2.25; H28 -2.76 -1.31 3.73; N29 -0.78 -0.66 3.32; C30 -0.43 -0.29 4.68; H31 0.39 0.45 4.69; H32 -0.08 -1.17 5.26; H33 -1.29 0.14 5.22; Cu(s) -0.12 -0.26 -0.45; Al(s) 1.08 -2.31 0.17; Al(s) 0.04 2.28 0.07"}}, "notes": ["Whatever has over nine atoms other than H is in a wider cell than the rest. Each energy is taken against its own cell's clean slab.", "No barrier was sought between the gas and its adsorbed state."], "notes_on_the_results": {"doubts": ["The top moves an atom of the slab by 0.82 Å, so it doesn't simply lie on the face as that was cut."]}, "run_times": ["a search for a fragment's poses with the learned potential PET-MAD (129 atoms): 1,137 s on 16 vCPUs (Intel Xeon).", "a search for a step's saddles with the learned potential PET-MAD (129 atoms): 2,004 s on 16 vCPUs (AMD EPYC).", "rev-vdW-DF2 search for a saddle and its ends in our DFT code, with the learned potential PET-MAD choosing the steps (129 atoms): 1,665 s on 16 vCPUs (Intel Xeon).", "rev-vdW-DF2 relaxation of a slab in our DFT code (96 atoms): 142 s on 16 vCPUs (Intel Xeon).", "rev-vdW-DF2 single point on a slab in our DFT code, with a search for lower electronic states, 3 runs (96 to 129 atoms): 40 to 393 s each on 16 vCPUs (Intel Xeon).", "r²SCAN+rVV10 single point on a slab in our DFT code, with a search for lower electronic states, 2 runs (96 to 129 atoms): 136 to 295 s each on 16 vCPUs (Intel Xeon).", "optB88-vdW single point on a slab in our DFT code, with a search for lower electronic states, 2 runs (96 to 129 atoms): 31 to 109 s each on 16 vCPUs (AMD EPYC).", "RPBE single point on a slab in our DFT code, with a search for lower electronic states, 2 runs (96 to 129 atoms): 27 to 68 s each on 16 vCPUs (AMD EPYC, Intel Xeon).", "searches for saddles and their ends with a learned potential, and not DFT (129 atoms): 28 s on one shared H100.", "rev-vdW-DF2 force constants of an adsorbate by finite differences in our DFT code, 6 runs (129 atoms): 572 to 1,704 s each on 16 vCPUs (AMD EPYC, Intel Xeon)."]}